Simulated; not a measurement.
{"series": "Fe in elemental metals, between the sites", "what_changes": "the host", "about": "These values are gathered from the members' own records, and the series may have further members that aren't given here. A pair of members is compared in the methods that have both. The methods disagree on it if two put it in opposite orders, each by more than any stated margin, and it's otherwise too close to tell if one is within that margin. Signs are counted likewise. A percentage is null where the mean size is within the margin. Agreement between methods doesn't show that they're right.", "quantities": [{"quantity": "the solution energy from the guest's element, in eV", "methods_and_checks": [{"for": ["Ti", "Zr", "Nb", "Hf", "Ta", "β-Ta", "β-W"], "about": "Calculated in the DFT code at 0 K, at r²SCAN's structures, which began from a learned potential's search. The other methods are single points. These solution energies haven't been checked against measurements."}, {"for": ["V"], "about": "The other methods are single points. These solution energies haven't been checked against measurements."}], "members": [{"member": "Ti", "r²SCAN": 1.53, "PBEsol": 0.97, "RPBE": 1.18, "optB86b-vdW": 0.98}, {"member": "V"}, {"member": "Zr", "r²SCAN": 1.54, "PBEsol": 0.8, "RPBE": 0.99, "optB86b-vdW": 0.82}, {"member": "Nb", "r²SCAN": 2.6, "PBEsol": 2.27, "RPBE": 2.23, "optB86b-vdW": 2.23}, {"member": "Hf", "r²SCAN": 2.09, "PBEsol": 1.43, "RPBE": 1.56, "optB86b-vdW": 1.42}, {"member": "Ta", "r²SCAN": 3.1, "PBEsol": 2.8, "RPBE": 2.67, "optB86b-vdW": 2.74}, {"member": "β-Ta", "r²SCAN": 1.86, "PBEsol": 1.27, "RPBE": 1.43, "optB86b-vdW": 1.25}, {"member": "β-W", "r²SCAN": 5.31, "PBEsol": 4.6, "RPBE": 4.62, "optB86b-vdW": 4.5}]}, {"quantity": "the migration barrier as an interstitial, along the easiest direction, in eV", "methods_and_checks": [{"for": ["Ti", "Zr", "Nb", "Hf", "Ta", "β-Ta", "β-W"], "about": "Calculated in the DFT code at 0 K, at r²SCAN's structures, which began from a learned potential's search. The other methods are single points. Fast diffusers' activation energies in Ti and Zr were on average 24% off the measured ones. That misses our mark for the values."}, {"for": ["V"], "about": "The other methods are single points. Fast diffusers' activation energies in Ti and Zr were on average 24% off the measured ones. That misses our mark for the values."}], "members": [{"member": "Ti", "r²SCAN": 0.26, "PBEsol": 0.13, "RPBE": 0.12, "optB86b-vdW": 0.12}, {"member": "V"}, {"member": "Zr", "r²SCAN": 0.27, "PBEsol": 0.36, "RPBE": 0.34, "optB86b-vdW": 0.37}, {"member": "Nb", "r²SCAN": 0.06, "PBEsol": 0.05, "RPBE": 0.05, "optB86b-vdW": 0.04}, {"member": "Hf", "r²SCAN": 0.12, "PBEsol": 0.16, "RPBE": 0.19, "optB86b-vdW": 0.19}, {"member": "Ta", "r²SCAN": 0.15, "PBEsol": 0.11, "RPBE": 0.13, "optB86b-vdW": 0.11}, {"member": "β-Ta", "r²SCAN": 1.33, "PBEsol": 1.29, "RPBE": 1.21, "optB86b-vdW": 1.26}, {"member": "β-W", "r²SCAN": 0.78, "PBEsol": 0.69, "RPBE": 0.71, "optB86b-vdW": 0.69}]}]}